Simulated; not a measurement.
{"formula": "K3Gd(PO4)2", "space_group": "P2_1/m", "property": "lattice thermal conductivity", "of": {"temperature_K": 300}, "method": {"name": "the phonons' Boltzmann equation with three-phonon, four-phonon and isotope scattering but none by spins, and wave-like tunnelling between branches, on forces from r²SCAN", "program": "The DFT code, phono3py 4.13 and FourPhonon 1.3, with our own scripts for the force constants", "known_error": "In our test of r²SCAN near 300 K on 44 crystals that are bonded in three dimensions, it lay typically 13% above single crystals' measured values and 50% above polycrystals', and one in ten was off by a factor of 2. None of those was a metal or a magnet, or held hydrogen."}, "notes": ["The conductivity is a mean over directions, for the perfect lattice as it is at 0 K, whether or not that survives to this temperature.", "The force constants were fitted to the forces in 70 randomly displaced supercells, with Born charges found by perturbation theory with PBEsol, on the crystal as relaxed in that.", "The forces are those of the ferromagnetic state that was calculated, at 0 K. Heat that the spins carry is left out, and so is their scattering of phonons. That scattering would lower the lattice's part, above all where the spins are disordered. In our test at 300 K, MnF₂, MnO and MnTe, and NiO and Fe₂O₃ with a U, came out at 0.7 to 1.4 times their measured conductivities, but Cr₂O₃ at 3.4 times.", "The strongest bonds set the cubic forces' share, which says little of a loosely held atom.", "The carriers' medians are weighted by the heat that each mode carries, and that of the free path needn't be the product of the other two. These medians follow whichever modes still carry the heat, so more scattering can raise them.", "Branches are counted from the lowest at each wavevector.", "The phonons' mesh has 175 wavevectors, and a listed mode's share of the heat is that of all its equivalent wavevectors together. The modes nearest Γ also stand for the longer waves that the mesh misses, so their shares, and those of the lowest frequencies, depend on the mesh. The four-phonon rates are sampled at random, so the lifetime and share of a mode that is scattered mostly that way can be far off.", "Tunnelling between branches is in the conductivity, and is left out of the shares of the heat and of the medians.", "An element's sites are numbered in the order in which the structure lists them.", "The heat capacity and the diffusivity too are the vibrations' alone.", "Wavevectors q are in the reciprocal axes of the conventional cell.", "The remaining notes are on the crystal's structure and ground state.", "The gap in r²SCAN is typically 20 to 30% too narrow, by our tests.", "r²SCAN can choose the wrong magnetic order, or give one to a crystal that really has none."], "caution": "Some of these results are doubtful; see the notes after them.", "values": {"conductivity_W_per_m_K": 1.2, "conductivity_by_axis_W_per_m_K": {"a": 0.96, "b": 1.4, "c": 1.2}, "isotopically_pure_conductivity_W_per_m_K": 1.2, "conductivity_in_100_nm_grains_W_per_m_K": 1.1, "conductivity_by_axis_within_one_100_nm_grain_W_per_m_K": {"a": 0.87, "b": 1.3, "c": 1.1}, "frequency_below_which_heat_is_carried_in_100_nm_grains_cm-1": {"50%": 54, "90%": 194}, "percent_of_heat_by_the_lowest_three_branches_in_100_nm_grains": 56, "lattice_thermal_diffusivity_mm2_per_s": 0.56, "isochoric_heat_capacity_MJ_per_m3_K": 2.14, "heat_carriers": {"median_free_path_nm": 8.5, "median_speed_km_per_s": 2.6, "median_lifetime_ps": 3.0, "percent_of_heat_capacity_that_carries_half_the_heat": 0.82}, "frequency_below_which_heat_is_carried_cm-1": {"50%": 53, "90%": 179}, "percent_of_heat_by_frequency_cm-1": {"0 to 50": 46, "50 to 100": 33, "100 to 150": 7, "150 to 200": 5, "200 to 250": 3, "250 to 300": 2, "over 300": 4}, "percent_of_heat_by_branch": {"1": 20, "2": 26, "3": 12, "4": 15, "5": 1, "6": 3, "7 to 84": 22}, "modes_that_carry_the_most_heat": [{"branch": 4, "at": "q = (0, 0, 1/5)", "equivalent_wavevectors": 2, "frequency_cm-1": 42, "speed_km_per_s": 5.7, "lifetime_ps": 7.0, "percent_of_heat": 4.7}, {"branch": 4, "at": "q = (1/5, 0, 0)", "equivalent_wavevectors": 2, "frequency_cm-1": 43, "speed_km_per_s": 4.4, "lifetime_ps": 6.0, "percent_of_heat": 3.3}, {"branch": 2, "at": "q = (0, 0, 1/5)", "equivalent_wavevectors": 2, "frequency_cm-1": 19, "speed_km_per_s": 2.8, "lifetime_ps": 18, "percent_of_heat": 3.0}, {"branch": 1, "at": "q = (0, 1/7, 1/5)", "equivalent_wavevectors": 4, "frequency_cm-1": 30, "speed_km_per_s": 2.8, "lifetime_ps": 8.4, "percent_of_heat": 2.9}, {"branch": 2, "at": "q = (0, 1/7, 1/5)", "equivalent_wavevectors": 4, "frequency_cm-1": 35, "speed_km_per_s": 3.1, "lifetime_ps": 6.4, "percent_of_heat": 2.6}, {"branch": 2, "at": "q = (0, 1/7, 0)", "equivalent_wavevectors": 2, "frequency_cm-1": 23, "speed_km_per_s": 2.8, "lifetime_ps": 12, "percent_of_heat": 2.5}, {"branch": 3, "at": "q = (0, 1/7, 0)", "equivalent_wavevectors": 2, "frequency_cm-1": 42, "speed_km_per_s": 4.3, "lifetime_ps": 4.7, "percent_of_heat": 2.4}, {"branch": 2, "at": "q = (1/5, 0, 0)", "equivalent_wavevectors": 2, "frequency_cm-1": 25, "speed_km_per_s": 2.7, "lifetime_ps": 10, "percent_of_heat": 2.1}], "heat_capacity_weighted_anharmonic_linewidth_percent_of_frequency": 3.9, "that_linewidth_without_four_phonon_scattering_percent": 2.4, "cubic_forces_at_classical_thermal_displacements_percent_of_harmonic": 15, "four_phonon_percent_of_heat_carrying_phonons_scattering": 18, "tunnelling_percent_of_conductivity": 26}, "structure": {"cell": {"a": 7.394, "b": 5.634, "c": 9.44, "beta": 90.82}, "sites": [["K", "2e", 0.0059, 0.25, 0.1906], ["K", "2e", 0.299, 0.25, 0.918], ["K", "2e", 0.8642, 0.25, 0.5908], ["Gd", "2e", 0.5064, 0.25, 0.2904], ["P", "2e", 0.3104, 0.25, 0.5734], ["P", "2e", 0.7321, 0.25, 0.9116], ["O", "2e", 0.2164, 0.25, 0.4258], ["O", "2e", 0.515, 0.25, 0.546], ["O", "2e", 0.6744, 0.25, 0.0684], ["O", "2e", 0.9374, 0.25, 0.8984], ["O", "4f", 0.2562, 0.0264, 0.6578], ["O", "4f", 0.3471, 0.5266, 0.1627]], "relaxed_in": "r²SCAN", "starting_structure": "a measured one from the Crystallography Open Database"}, "ground_state": {"method": "r²SCAN", "program": "dft", "energy_above_hull_meV_per_atom": 0, "magnetic_order": "ferromagnetic", "kind_of_order_is_decided_in_this_method": false}, "notes_on_the_results": {"notes": ["The conductivity would be 22% higher without four-phonon scattering, and 1% lower in the relaxation-time approximation.", "Our own correction for the longest sound waves, which phono3py's mesh samples poorly, gives 12% of the conductivity.", "The grains' walls are taken to scatter every phonon. The conductivity in grains includes 0.32 W/(m K) of tunnelling, which was calculated again with the walls' scattering added to the modes' widths. The values by axis within one grain include tunnelling.", "Tunnelling isn't calculated again for the mean values without four-phonon scattering and with one isotope of each element, but is held at 0.32 W/(m K).", "By the fitted force constants, the lowest optical mode at Γ is 31 cm⁻¹, moving the atoms mostly along b, with 72% of its kinetic energy on O (48% on O2 and 19% on O5) and 13% on Gd; and the lowest mode of the waves that double the cell, at q = (0, 0, 1/2), is 33 cm⁻¹, moving the atoms mostly along b, with 69% of its kinetic energy on O (46% on O2 and 21% on O5), 17% on K (12% on K3) and 14% on P (14% on P1). Under 40 cm⁻¹ the fit can be off by tens of cm⁻¹, and can hide a weak instability. A mode can be low because its atoms are heavy, so these shares needn't show which atom is held most loosely. But a separate calculation by frozen waves gave 21 cm⁻¹ for the lowest mode of the waves that double the cell. So at least one of the two calculations is off there, and the conductivity may be too.", "The widths and the four-phonon share may be too high, and the conductivity too low, since the crystal has stiff bonds, with phonons up to 1121 cm⁻¹, and where such bonds swing, as in a molecular ion, this method can overstate four-phonon scattering.", "In its harmonic spectrum, by frozen waves, a mode at Γ or on the zone's boundary is too soft, beside the calculation's noise, to be sure of its frequency or that it's real.", "The remaining notes are on the crystal's structure and ground state.", "The magnetic order is undecided, since the lowest states are too close to rank with confidence."]}, "run_times": {"this_property": ["Drawing of randomly displaced supercells: 4 s on 4 vCPUs (AMD EPYC).", "r²SCAN single point, 74 runs (spin-polarised): from 19 s (84 atoms, 3 k-points) to 87 s (140 atoms, 6 k-points) on 16 vCPUs, summing to 51 min.", "PBEsol single point (28 atoms, 24 k-points, spin-polarised): 27 s on 4 vCPUs (AMD EPYC).", "PBEsol single point (28 atoms, 96 k-points, spin-polarised): 24 s on 16 vCPUs (AMD EPYC).", "PBEsol relaxation (28 atoms, 24 k-points, spin-polarised, 5 steps): 12 s on 16 vCPUs (AMD EPYC).", "PBEsol single point with band energies, 3 runs (28 atoms, 96 k-points, spin-polarised): from 23 s (bands at 27 k-points) to 37 s (bands at 63 k-points) on 16 vCPUs (AMD EPYC), summing to 95 s.", "PBEsol DFPT permittivity and Born charges with their ground state (28 atoms, 24 k-points, further k-points of its own for the field's response, spin-polarised): 62 s on 16 vCPUs (AMD EPYC).", "phono3py and FourPhonon, phonon Boltzmann transport with three-phonon scattering and randomly sampled four-phonon processes, after a fit of force constants to given forces (28 atoms, 175 three-phonon q-points): 12 min on 16 vCPUs (AMD EPYC).", "Together these used 18 vCPU-hours."]}}